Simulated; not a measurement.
{"formula": "Y4Bi2SbAs", "space_group": "P2/m", "property": "optical response and colour of a metal", "method": {"name": "r²SCAN+rVV10", "program": "dft", "known_error": "In our tests on 21 metals, its reflectance near 633 nm missed the measured one by 4 percentage points in the median, but by 19 to 28 in copper, TiN and AuAl₂, and in an earlier test by 38 in VN."}, "notes": ["The spectrum is that of independent particles, without local fields or spin–orbit coupling. The free electrons' damping isn't calculated, but taken as 0.1 eV. The transitions between bands are smeared by 0.1 eV, and their lifetimes, which would smooth peaks and dips, are left out.", "A reflectance is a flat surface's at normal incidence, and the colour is that of its mirror reflection in daylight. They and ε are means over polarisations. The film is free-standing and has that mean ε, and the sunlight is AM1.5G. The sphere is far smaller than the wavelength, and a value for a range is a mean over photon energy. The dip is the lowest clear local minimum from 390 to 750 nm, and its place is only rough.", "The lowest plasmon is taken as the first energy at which ε₁ rises through zero with an ε₂ under 2, or under 5 if that zero is sharp. The strongest peak of energy loss can lie far higher. Over 8 eV ε₁ often grazes zero, so the plasmon can be many eV wide, and another zero could have counted. Its energy hasn't been tested against measurement."], "values": {"unscreened_plasma_energy_of_free_electrons_eV": 2.09, "least_unscreened_plasma_energy_over_polarisations_eV": 1.99, "polarisation_of_plasmon_and_onset": "in the direction in which the crystal conducts best", "lowest_plasmon_eV": 15.27, "interband_onset_eV": null, "reflectance_percent": {"450 nm": 38, "550 nm": 37, "633 nm": 38, "650 nm": 39}, "permittivity_at_633_nm": {"ε1": 8.1, "ε2": 11}, "dip_in_reflectance": {"wavelength_nm": 500, "reflectance_percent": 36}, "interband_ε2": {"0.5 eV": 5.8, "0.75 eV": 1.9, "1 eV": 10, "1.25 eV": 15, "1.5 eV": 13, "2 eV": 11, "3 eV": 14, "5 eV": 10}, "colour_CIELAB": {"L*": 67, "a*": 3, "b*": -1, "C*": 3}, "sunlight_absorbed_by_an_opaque_piece_percent": 60, "daylight_through_a_10_nm_film_percent": 38, "width_of_hyperbolic_range_eV": 0.0, "absorption_of_a_small_sphere_in_water_um2_per_um3": {"400 to 700 nm": 11, "700 to 1350 nm": 4.8}, "mean_interband_ε2_from_800_to_2500_nm": 9.1}, "structure": {"cell": {"a": 7.518, "b": 4.332, "c": 7.542, "beta": 109.32}, "sites": [["Y", "2m", 0.2546, 0, 0.7389], ["Y", "2n", 0.2631, 0.5, 0.2662], ["Bi", "1a", 0, 0, 0], ["Bi", "1e", 0.5, 0.5, 0], ["Sb", "1f", 0, 0.5, 0.5], ["As", "1g", 0.5, 0, 0.5]], "relaxed_in": "r²SCAN+rVV10", "starting_structure": "a calculated one from the Alexandria database"}, "ground_state": {"method": "r²SCAN+rVV10", "program": "dft", "energy_above_hull_meV_per_atom": 28, "magnetic_order": "none"}, "notes_on_the_results": {"notes": ["The free electrons' plasma energy is 2.09 eV (2.2 at 34° from a, 2.1 along b and 2.0 at 53° from c). The plasmon is given for light polarised in the direction in which the crystal conducts best. That polarisation's ε₁ first rises through zero at 0.57 eV, but with an ε₂ of 6.0 that is too damped to count as a plasmon. The lowest zero that is sharp, or has little loss, is the plasmon at 15.27 eV.", "Up to 8 eV, the mean ε₂ of the transitions between bands has local peaks of 15 at 1.2 eV and 14 at 3.2 eV. For light polarised in the direction in which the crystal conducts best, the ε₂ of the transitions between bands is already over 1 at 0.3 eV, the lowest energy that is looked at, so no onset is given. A clear window, in which it stays under 1 just above the plasmon, is looked for only where the plasmon lies under 5 eV.", "At 633 nm, depending on the polarisation, the reflectance runs from 37 to 40%, a contrast of 3 points.", "Between 0.5 and 5 eV, a small sphere of it in water absorbs with its most prominent peak at 0.54 eV, where its cross-section for each volume is 7.8 μm² per μm³ and ε is −1.5 + 4.8i for the polarisation that absorbs most. By 5 eV that cross-section has risen further, to 49. The sphere's plasmon needs ε₁ near −3.5 and a small ε₂."]}, "run_times": {"this_property": ["r²SCAN+rVV10 single point with independent-particle optics (8 atoms, 250 k-points, 138 bands, k·p interpolation between the k-points): 46 s on 16 vCPUs (AMD EPYC)."]}}